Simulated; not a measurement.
{"formula": "IrPd2Al8", "space_group": "C2/m", "property": "orbital make-up of the electronic states", "method": {"name": "r²SCAN, with Löwdin's projections of the states", "program": "our DFT code", "known_error": "In our tests on 61 crystals, our DFT code and VASP agreed within 0.05 eV on a centre and 1 point on a share nine times in ten, but another choice of orbitals often changes a share by 10 to 60% of itself, and typically moves a centre by 0.1 eV, or by 0.3 for an early metal's d and 0.7 for a metal's p."}, "notes": ["Our DFT code projects the states on free atoms' orbitals, made orthogonal by Löwdin's method, and our own script averages over energy, so counts and shares are approximate.", "A shell's centre is the mean energy of the middle 80% of its filled states, over all its element's atoms, and its marks are the means around their 10% and 90% points. Its count includes its share of the bonds, so a formally empty shell has one too.", "Energies are from the Fermi level, and states are counted down to −12 eV, or −17 for Al 3p. A shell may have gaps between its marks, so its centre is a mean and needn't be a level. Weight in a distant band can pull a mark far out, and the centre too.", "Densities of states are of both spins, and are converged to about 5%, except beside narrow peaks and in dips. Those at the Fermi level are averaged over about 0.1 eV, so beside a steep edge they take in its tail.", "The rest of the states lies in shells that aren't named, such as most elements' outer s, or in no orbital, as between the atoms. Most metals' empty p shells aren't projected on, so their neighbours' counts and shares take in part of that weight.", "These states are calculated without spin–orbit coupling, which would split Ir 5d."], "values": {"filled_shells": {"Ir 5d": {"electrons_per_atom": 8.3, "centre_eV": -3.8, "lower_mark_eV": -5.7, "upper_mark_eV": -1.8}, "Pd 4d": {"electrons_per_atom": 9.3, "centre_eV": -4.5, "lower_mark_eV": -6.2, "upper_mark_eV": -2.7}, "Al 3p": {"electrons_per_atom": 2.1, "centre_eV": -4.35, "lower_mark_eV": -8.5, "upper_mark_eV": -1.0}}, "states_at_the_fermi_level_per_eV_per_atom": 0.23, "mean_states_per_eV_per_atom_in_ranges_from_the_fermi_level": {"−1.5 to 0 eV": 0.29, "−0.3 to 0 eV": 0.24, "0 to 0.3 eV": 0.23, "0 to 1.5 eV": 0.26}, "shares_at_the_fermi_level_percent": {"Al 3p": 58, "Pd 4d": 8, "Ir 5d": 7, "the rest": 26}, "states_at_the_fermi_level_per_eV_per_atom_of_its_element": {"Ir 5d": 0.18, "Pd 4d": 0.1, "Al 3p": 0.19}}, "structure": {"cell": {"a": 17.002, "b": 4.31, "c": 4.963, "beta": 107.09}, "sites": [["Ir", "2a", 0, 0, 0], ["Pd", "4i", 0.3157, 0, 0.4063], ["Al", "4i", 0.0834, 0, 0.6642], ["Al", "4i", 0.152, 0, 0.2481], ["Al", "4i", 0.2549, 0, 0.8436], ["Al", "4i", 0.4655, 0, 0.7234]], "relaxed_in": "r²SCAN", "starting_structure": "a calculated one from the Alexandria database"}, "ground_state": {"method": "r²SCAN", "program": "our DFT code", "energy_above_hull_meV_per_atom": 69, "magnetic_order": "none"}, "notes_on_the_results": {"notes": ["Within 1.5 eV of the Fermi level the density of states, per eV and atom and averaged over about 0.1 eV, is highest (0.42) at −1.40 eV. Within 1.5 eV of the Fermi level it is lowest (0.21) at +0.75 eV."]}, "run_times": {"this_property": ["Our DFT code, r²SCAN single point with density of states (11 atoms, 648 k-points, 3,584-point k-mesh for the density of states): 75 s on 16 vCPUs (Intel Xeon)."]}}